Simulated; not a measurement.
{"formula": "SrRuO3", "space_group": "Pm-3m", "property": "surface energy and work function", "of": {"face": "(1 0 0)", "terminations": ["SrO, with RuO2 at 1.97 Å beneath it as cut", "RuO2, with SrO at 1.97 Å beneath it as cut"]}, "method": {"name": "r²SCAN on a slab", "program": "dft", "known_error": "In our r²SCAN tests on four faces of Fe and Ni, work functions were 0.25 to 1.0 eV too low, and Fe's mean surface energy matched measurement; other magnets' are untested."}, "notes": ["Those differ slightly, which adds to the error of any difference between the runs, and can by itself fail a check.", "The slab was started in the crystal's magnetic order, and no other was tried at the face.", "The surface stress is rough: in our test on one face of a metal, it went from 0.8 to 1.9 N/m with the mesh and the thickness.", "The moments are sizes, for each element's outermost atoms, however deep those lie. Each is within a sphere whose radius is about 0.4 of its atom's shortest bond, so a change in that bond at the face changes the value by that alone.", "The cut breaks 25.8 Sr–O (2.78 Å) and 6.4 Ru–O (1.97 Å) bonds per nm², for the two new faces together.", "The slab's two sides differ, so its energy and stress are their means, and any pair of numbers is in the order of the terminations.", "The slab is bare and stoichiometric. A learned potential (PET-OMat) chose its cut and starting positions, from which r²SCAN relaxed it, with its middle held. A reconstruction may have been missed, and no other thickness was tried.", "The remaining notes are on the crystal's structure and ground state.", "A real form can lie above another if it is made at high pressure or temperature. DFT can also misrank two forms, as r²SCAN puts rutile above anatase, and hcp Co above bcc.", "Without a U, r²SCAN can turn an insulating oxide or halide with moments into a metal.", "r²SCAN can give a metal moments that are too large, or that the real one lacks, and can choose the wrong order."], "caution": "The crystal's structure or ground state is in some doubt; see the notes after the results.", "structure": {"cell": {"a": 3.938}, "sites": [["Sr", "1a", 0, 0, 0], ["Ru", "1b", 0.5, 0.5, 0.5], ["O", "3c", 0, 0.5, 0.5]], "relaxed_in": "r²SCAN", "starting_structure": "a calculated one from the Materials Project", "slab": {"atoms": 15, "thickness_A": 11.8, "surface_cell": {"a": 3.94, "b": 3.94, "gamma": 90.0}}}, "values": {"mean_surface_energy_J_per_m2": 1.2, "work_function_eV": [2.37, 5.16], "mean_tensile_surface_stress_averaged_over_directions_N_per_m": 2.7, "outer_atoms_move_out_from_slab_middle_A": [{"Sr": -0.2, "O": 0.06}, {"Ru": 0.12, "O": 0.04}], "moment_within_spheres_of_topmost_atoms_μB": [{"Ru": 1.14}, {"Ru": 1.9}], "their_moment_within_spheres_in_the_crystal_μB": [{"Ru": 1.17}, {"Ru": 1.17}]}, "measured": ["Measured on SrRuO3 (perovskite, Pnma): work function 5.2 eV.", "Measured on SrRuO3 (Pnma): work function 4.95 eV.", "Measured on SrRuO3 (Pnma): work function 5.3 eV."], "ground_state": {"method": "r²SCAN", "program": "dft", "energy_above_hull_meV_per_atom": 26, "magnetic_order": "ferromagnetic"}, "notes_on_the_results": {"notes": ["The remaining notes are on the crystal's structure and ground state.", "The crystal lies 26 meV per atom above another structure of this formula, one from the Materials Project in space group Pnma.", "The ground state leaves out spin–orbit coupling, which is strong on Ru, and can change or remove the moments, and with them the order and any gap."]}, "run_times": {"this_property": ["The learned potential PET-OMat, first guess at the structure, which DFT may not use (5 atoms): 8 s on 4 vCPUs (AMD EPYC).", "The learned potential PET-OMat, screening and relaxations of candidate slabs, 3 runs (at most 96 atoms): from 63 s (1 face) to 4.1 min (7 faces) on 16 vCPUs (AMD EPYC), summing to 7.7 min.", "r²SCAN relaxation in a fixed cell, 3 runs (spin-polarised, cell with vacuum): from 25 s (15 atoms, 100 k-points, 7 steps) to 6.0 min (80 atoms, 21 k-points, 7 steps) on 16 vCPUs (AMD EPYC), summing to 9.4 min.", "r²SCAN single point, 8 runs (spin-polarised): from 19 s (15 atoms, 196 k-points, cell with vacuum) to 8.8 min (80 atoms, 40 k-points, cell with vacuum) on 16 vCPUs (AMD EPYC), summing to 25 min.", "r²SCAN single point, 3 runs (5 atoms, spin-polarised): from 27 s (3,332 k-points) to 1.7 min (5,000 k-points) on 4 vCPUs (AMD EPYC), summing to 3.4 min.", "r²SCAN relaxation in a fixed cell, 3 runs (spin-polarised, cell with vacuum): from 16 min (40 atoms, 49 k-points, 9 steps) to 27 min (30 atoms, 50 k-points, 6 steps) on 16 vCPUs (AMD EPYC), summing to 62 min.", "Together these used 28 vCPU-hours.", "These runs were for 6 cuts of its faces together."]}}